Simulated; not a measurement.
{"material": "amorphous Sn₆₃Ga₂₇W₁₀ oxide", "nominal_atomic_percent": {"Ga": 9.11, "O": 66.27, "Sn": 21.25, "W": 3.37}, "how_its_cells_were_made": "The learned potential PET-MAD-S 1.6 cooled 6 melts of about 101 atoms (starting temperature 3400 to 3800 K) at 74 to 84 K/ps, with its pressure corrected to DFT's, to 45% of their starting temperature, and then to 300 K in a few ps. VASP, in r²SCAN+rVV10 without spin, then relaxed each glass's atoms and volume at 0 K. Springs kept the hot anions from pairing. So fast a quench leaves more disorder than a real glass has, and the composition may really crystallise or unmix.", "cell": "Number 5 of 6. One cell's values scatter about the glass's.", "atoms_in_the_cell": {"Ga": 10, "O": 68, "Sn": 22, "W": 3}, "structure": {"method": "A learned potential's quench, last relaxed in r²SCAN+rVV10 by our DFT code.", "cubic_cell_side_angstrom": 10.899, "positions_angstrom": {"Ga": [[1.66, 2.33, 3.7], [8.7, 8.16, 0.81], [10.78, 5.37, 4.88], [4.55, 3.68, 4.23], [10.18, 5.86, 1.81], [1.69, 1.74, 0.87], [10.13, 2.2, 5.71], [7.76, 5.97, 6.11], [0.18, 9.69, 0.08], [8.15, 10.88, 5.89]], "O": [[5.66, 3.9, 8.01], [7.3, 5.81, 4.15], [1.0, 5.55, 0.67], [4.28, 9.2, 6.75], [7.56, 2.12, 8.19], [7.0, 3.45, 1.9], [9.66, 9.76, 1.31], [0.3, 8.87, 3.86], [9.57, 3.71, 9.34], [2.78, 7.82, 4.72], [8.41, 1.77, 10.81], [1.59, 10.86, 0.1], [5.71, 7.98, 3.98], [9.87, 10.71, 9.48], [9.81, 6.74, 0.22], [8.47, 9.07, 6.63], [8.2, 6.31, 8.02], [4.36, 3.92, 2.36], [4.22, 1.19, 8.21], [2.44, 0.39, 5.77], [4.38, 5.33, 5.23], [2.5, 7.18, 9.84], [0.22, 3.35, 6.66], [3.54, 6.68, 7.25], [8.25, 1.41, 2.63], [6.42, 0.56, 6.11], [5.76, 2.67, 10.62], [8.86, 10.08, 4.28], [9.88, 3.83, 4.44], [9.43, 6.58, 5.43], [5.5, 7.69, 9.28], [10.76, 1.41, 1.47], [7.88, 4.21, 6.65], [8.35, 1.92, 5.22], [3.21, 1.91, 10.57], [4.55, 9.52, 1.5], [3.19, 6.51, 2.27], [2.07, 9.7, 8.31], [5.83, 6.15, 1.79], [0.18, 1.29, 4.22], [5.32, 1.07, 2.33], [0.41, 6.16, 3.23], [3.91, 4.65, 10.69], [4.57, 10.4, 4.35], [7.83, 8.53, 10.12], [9.76, 0.6, 6.77], [2.66, 3.82, 8.1], [6.68, 0.0, 10.85], [4.14, 9.73, 9.84], [9.45, 4.17, 1.85], [4.59, 2.38, 5.79], [2.58, 3.56, 4.67], [1.2, 1.3, 8.42], [2.71, 1.18, 2.55], [7.14, 5.12, 10.43], [8.73, 7.14, 2.52], [0.53, 5.55, 8.89], [6.41, 3.42, 4.49], [6.95, 8.53, 1.59], [1.16, 5.86, 6.0], [1.52, 3.31, 2.09], [6.39, 7.21, 6.48], [2.41, 9.67, 3.01], [0.4, 9.17, 6.4], [0.05, 8.41, 9.51], [0.99, 8.18, 0.95], [6.81, 10.06, 8.33], [0.84, 2.99, 10.52]], "Sn": [[4.57, 7.39, 5.61], [6.8, 1.59, 1.14], [5.86, 9.09, 10.78], [9.89, 2.97, 0.35], [7.96, 0.47, 9.26], [7.7, 4.34, 8.72], [8.16, 3.3, 3.54], [2.83, 0.32, 9.41], [1.74, 7.72, 2.74], [0.64, 3.38, 8.56], [9.78, 8.5, 5.24], [7.28, 8.09, 8.18], [4.41, 0.38, 6.31], [4.28, 3.08, 9.23], [6.57, 2.64, 6.39], [2.72, 4.78, 1.49], [9.85, 0.23, 2.82], [2.77, 4.88, 6.37], [0.2, 10.52, 7.91], [1.9, 9.57, 5.06], [3.63, 8.24, 8.54], [5.73, 4.44, 0.73]], "W": [[0.75, 6.81, 10.13], [4.04, 10.73, 2.69], [6.83, 7.07, 2.91]]}}, "density": {"method": "The volume that VASP's r²SCAN+rVV10 gave after the learned potential's quench.", "known_error": "It was 4% from the measured density (root mean square) in 45 oxide glasses and dense films.", "g_per_cm3": 6.35}, "thermal_conductivity": {"method": "Calculated by the harmonic theory of Allen and Feldman, in r²SCAN+rVV10 without spin, by our plane-wave PAW DFT code. That relaxed the cell's atoms again at its volume, to 0.003 eV/Å, and found its force constants by perturbation theory, at 500 eV and Γ. They were interpolated to 4×4×4 wavevectors, with the long-ranged forces of the Born charges. A mode's diffusivity sums its couplings to the others by the heat flux, and we gave that sum's delta function a Gaussian's standard deviation of 1.1 meV, which is four spacings of the lower half of the modes. The modes have Bose–Einstein statistics, and the structure is frozen at every temperature. Anharmonicity, the long free paths of sound waves, any electrons' heat and a film's interfaces are left out.", "known_error": "It usually reads low, and it failed its check on films. For about 55 bulk oxide glasses at room temperature, it gave a median 0.8 of the measured value, and 0.65 to 1.1 for eight in ten. About a quarter of those were measured as diffusivities, which we multiplied by our own heat capacities. For 19 oxide and nitride films the median was 0.8 too, but that range was 0.5 to 1.6, and it predicted the changes between one laboratory's films no better than assuming none. In–Zn and In–Ga–Zn oxides read 0.45 to 0.75, and no oxide of Hf or Zr could be checked. Other temperatures are nearly unchecked, and the cold values can be much lower still, as Si₃N₄'s was at 100 K.", "at_300_k_w_per_m_k": 0.782, "along_x_y_and_z_at_300_k_w_per_m_k": [0.793, 0.707, 0.846], "by_temperature_w_per_m_k": {"100 K": 0.419, "150 K": 0.562, "200 K": 0.661, "250 K": 0.732, "300 K": 0.782, "400 K": 0.846, "500 K": 0.881, "600 K": 0.903}}, "dielectric_response": {"method": "Perturbation theory in r²SCAN+rVV10 by our DFT code, on a shifted 2×2×2 mesh, with the ions' part from the harmonic modes at Γ. One soft mode can dominate that part in a cell.", "known_error": "These weren't themselves checked against measurements. In 356 oxide cells both constants were a median 2% above those of a method in VASP, whose static constant erred by about 25% against measured oxides. That one was 1.6 to 1.8 times too high for five of nine films with much La or Zr, and only 0.4 to 0.6 of the four highest measured constants, those of Nb₂O₅, SrTa₂O₆, LaLuO₃ and a bismuth borate.", "electronic_dielectric_constant": 4.16, "static_dielectric_constant": 14.4, "mean_born_charges_e": {"Ga": 3.17, "O": -2.07, "Sn": 4.19, "W": 5.67}}, "run_times": ["r²SCAN+rVV10 relaxation, perturbation theory with a field and Allen–Feldman sums in our DFT code (103 atoms): 622 s on 16 vCPUs (AMD EPYC)."]}